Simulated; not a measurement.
{"formula": "NbO2F", "space_group": "Cc", "property": "refractive index and optical absorption", "method": {"name": "r²SCAN by independent particles, moved to HSE06's gap, without excitons, local fields, phonons or spin–orbit coupling", "program": "dft", "known_error": "In our tests on 54 crystals with direct gaps over 1.2 eV, it missed the refractive index measured below the gap by 3% on average, while Abbe numbers were about a quarter too high, and absorption near the edge was often only half the measured."}, "notes": ["The onsets share the error of HSE06's gap. In our tests on 25 oxides of early transition metals to which it gave 2 to 4 eV, HSE06 missed the measured gap, mostly an edge of absorption, by 0.4 eV on average, and was usually too wide.", "The remaining notes are on the crystal's structure and ground state.", "The gap in r²SCAN is typically 20 to 30% too narrow, by our tests."], "values": {"refractive_index_at_long_wavelengths": 2.0, "electronic_permittivity": 3.99, "refractive_index_at_589_nm": 2.07, "refractive_index_at_589_nm_by_polarisation": {"along b": 1.88, "along c": 2.05, "perpendicular to the bc plane": 2.25}, "birefringence_at_long_wavelengths": 0.32, "birefringence_at_589_nm": 0.361, "abbe_number": 20, "onset_of_direct_absorption_at_1_per_μm_eV": 4.11, "onset_above_band_gap_eV": 0.31, "onset_of_direct_absorption_at_10_per_μm_eV": 4.38, "direct_absorption_at_589_nm_per_μm": 0, "efficiency_of_an_ideal_solar_cell_0.5_μm_thick_by_direct_absorption_percent": 0.0}, "structure": {"cell": {"a": 9.389, "b": 5.545, "c": 5.595, "beta": 125.55}, "sites": [["Nb", "4a", 0, 0.2183, 0], ["O", "4a", 0.0391, 0.0274, 0.7668], ["O", "4a", 0.2614, 0.3016, 0.2713], ["F", "4a", 0.4859, 0.0246, 0.7671]], "relaxed_in": "r²SCAN", "starting_structure": "a calculated one from the Materials Project"}, "ground_state": {"method": "r²SCAN", "program": "dft", "energy_above_hull_meV_per_atom": 37, "magnetic_order": "none"}, "notes_on_the_results": {"notes": ["Every transition is moved up by 1.02 eV, which makes the least direct gap 3.80 eV, as in HSE06. That is also its band gap.", "The transition across r²SCAN's least direct gap, at Γ, is forbidden or nearly so: its Kane energy 2|p|²/m is under 0.01 eV. The first transition at that point whose mean Kane energy is 1 eV or more lies 1.03 eV higher.", "Direct absorption that is under 1 per μm, but can still matter in a thick piece, begins at the least direct gap of 3.80 eV.", "Some polarisation reaches 1 per μm at 3.97 eV, and at 4.34 eV all of them do, a spread of 0.37 eV. The first polarisation lies at 14° from c and the last nearly perpendicular to the bc plane, 79° apart.", "Up to 11 eV, the mean ε₂, smoothed, has peaks of 5.0 at 5.2 eV, 4.9 at 6.9 eV and 3.3 at 10.0 eV.", "The remaining notes are on the crystal's structure and ground state.", "The crystal lies 37 meV per atom above another structure of this formula, one from our own calculations in space group P3_121."]}, "run_times": {"this_property": ["HSE06 single point with band energies (8 atoms, 75 k-points, bands at 7 k-points): 20 s on 16 vCPUs (AMD EPYC).", "r²SCAN single point with independent-particle optics, 2 runs (8 atoms, 5×5×5 k-mesh): 12 s (1 k-point for the optics, 24 empty bands) and 6.4 min (36 empty bands) on 4 vCPUs (AMD EPYC).", "Together these used 32 vCPU-minutes."]}}